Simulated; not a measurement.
{"formula": "CuMg2AlSe4", "space_group": "I-42m", "property": "dielectric response", "method": {"name": "r²SCAN perturbation theory, at 0 K", "program": "dft"}, "notes": ["Our six compounds of Cu had electronic permittivities 15 to 38% too high.", "The indices and the reflectance, at normal incidence, hold well below the gap and above the vibrations, and the polarisability is by Clausius and Mossotti's relation. A single permittivity is a mean over directions, and the single index and the reflectance follow from the mean electronic permittivity. The principal indices are listed lowest first, and the birefringence is their spread.", "Tensors have x along a and y in the plane of a and b, and a Born tensor is that of the atom at its site's listed position, with a row for each direction of the field.", "The listed frequencies are harmonic, at Γ and transverse, with each degenerate set given once. Stability away from Γ wasn't calculated.", "The static permittivity is for a cell that keeps its shape, so it leaves out any part from a piezoelectric strain.", "The remaining notes are on the crystal's structure and ground state.", "r²SCAN puts Cu's and Ag's filled d levels too high, so such a compound's gap is typically 0.6 to 1.1 eV too narrow, and can close."], "caution": "Some of these results are doubtful; see the notes after them.", "values": {"static_permittivity": 7.64, "electronic_permittivity": 5.4, "ionic_permittivity": 2.25, "refractive_index": 2.32, "principal_refractive_indices": [2.28, 2.345, 2.345], "birefringence": 0.065, "reflectance_below_the_gap": 0.159, "electronic_polarisability_Å3_per_formula_unit": 27.1, "static_permittivity_tensor": [[7.73, 0, 0], [0, 7.73, 0], [0, 0, 7.48]], "electronic_permittivity_tensor": [[5.5, 0, 0], [0, 5.5, 0], [0, 0, 5.2]], "born_charges_e": [{"site": "Cu", "mean": 0.9, "tensor": [[1.0, 0, 0], [0, 1.0, 0], [0, 0, 0.68]]}, {"site": "Mg", "mean": 1.95, "tensor": [[1.81, 0.08, 0], [-0.08, 1.81, 0], [0, 0, 2.23]]}, {"site": "Al", "mean": 2.45, "tensor": [[2.63, 0, 0], [0, 2.63, 0], [0, 0, 2.1]]}, {"site": "Se", "mean": -1.81, "tensor": [[-1.81, -0.14, 0.33], [-0.14, -1.81, 0.33], [0.24, 0.24, -1.81]]}], "infrared_active_frequencies_cm-1": [68, 82, 118, 154, 166, 278, 287, 299, 348, 349], "permittivity_that_each_adds": [0.0, 0.0, 0.05, 0.24, 0.07, 0.58, 0.09, 0.67, 0.53, 0.02], "other_optical_frequencies_cm-1": [103, 165, 167, 200, 289], "highest_polar_longitudinal_frequency_cm-1": 379}, "structure": {"cell": {"a": 5.767, "c": 11.493}, "sites": [["Cu", "2a", 0, 0, 0], ["Mg", "4d", 0, 0.5, 0.25], ["Al", "2b", 0, 0, 0.5], ["Se", "8i", 0.2457, 0.2457, 0.3844]], "relaxed_in": "r²SCAN", "starting_structure": "a calculated one from the Alexandria database"}, "ground_state": {"method": "r²SCAN", "program": "dft", "energy_above_hull_meV_per_atom": 18, "magnetic_order": "none"}, "notes_on_the_results": {"notes": ["The k-mesh may be coarse for the vibrations. It wasn't refined further, since a small error in their forces would change the static permittivity by under 4%.", "Of the 2.25 that the ions add to the mean permittivity, 0.67 comes from the vibration at 299 cm⁻¹ (kinetic energy 72% Mg and 20% Se), 0.58 from that at 278 cm⁻¹ (73% Mg and 26% Se) and 0.53 from that at 348 cm⁻¹ (82% Al and 15% Se). The lowest vibration that adds 0.1 or more is at 154 cm⁻¹ (51% Se and 45% Cu), and adds 0.24. The polar vibrations' mean frequency, weighted by what each adds and taken over inverse squares, is 258 cm⁻¹. That leaves out those under 154 cm⁻¹, which together add only 0.05.", "The lowest optical vibration's kinetic energy is 50% Se, 38% Cu and 12% Mg, and the highest one's 74% Al and 16% Mg."], "on_the_method": {"known_error": "In our tests against measurements, in r²SCAN, electronic permittivities over 5, in transition metals' compounds, were typically 16% too high (12 crystals), and static ones under 20 in those compounds were 13% off (10, mostly measured at room temperature)."}}, "run_times": {"this_property": ["r²SCAN DFPT Γ-point phonons, permittivity and Born charges with their ground state (8 atoms, 75 k-points, 75-point k-mesh for the density and further k-points of its own for the field's response): 34 s on 16 vCPUs (AMD EPYC)."]}}